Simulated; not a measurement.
{"formula": "CaAgScS3", "space_group": "P2_1/m", "property": "effective masses", "method": {"name": "r²SCAN without spin–orbit coupling or phonons, as the bare bands' conductivity masses, averaged over each edge's carriers at 300 K", "program": "The DFT code and BoltzTraP2 26.3.1", "known_error": "In our tests against HSE06 with spin–orbit coupling, r²SCAN's mean masses were 8% off for the electrons of 12 semiconductors and 13% off for the holes of nine, which were mostly too light."}, "notes": ["A carrier's mass is the harmonic mean over directions.", "The distance to the next band is the least at one k-point, among the states within 0.1 eV of the edge.", "Coordinates of k are in the reciprocal axes of the conventional cell.", "The remaining notes are on the crystal's structure and ground state.", "r²SCAN puts Cu's and Ag's filled d levels too high, so such a compound's gap is typically 0.6 to 1.1 eV too narrow, and can close."], "structure": {"cell": {"a": 7.275, "b": 3.821, "c": 9.247, "beta": 106.5}, "sites": [["Ag", "2e", 0.112, 0.25, 0.0909], ["Ca", "2e", 0.26, 0.25, 0.7899], ["Sc", "2e", 0.6886, 0.25, 0.6536], ["S", "2e", 0.0659, 0.25, 0.3445], ["S", "2e", 0.567, 0.25, 0.3654], ["S", "2e", 0.6905, 0.25, 0.9583]], "relaxed_in": "r²SCAN", "starting_structure": "a calculated one from the Open Quantum Materials Database"}, "values": {"electron_mass_mₑ": 0.6, "electron_masses_by_direction_mₑ": {"at 4° from a": 0.43, "along b": 0.44, "at 4° from the normal to the ab plane": 2.4}, "electron_density_of_states_mass_mₑ": 0.75, "effective_density_of_conduction_states_at_300_K_per_cm3": 1.6e+19, "conduction_bottom_at": "zone-boundary point k = (0, 0, 0.5)", "distance_to_the_next_conduction_band_eV": 0.26, "hole_mass_mₑ": 0.62, "hole_masses_by_direction_mₑ": {"along b": 0.28, "at 9° from a": 1.2, "at 9° from the normal to the ab plane": 2.6}, "hole_density_of_states_mass_mₑ": 0.87, "effective_density_of_valence_states_at_300_K_per_cm3": 2e+19, "valence_top_at": "Γ", "distance_to_the_next_valence_band_eV": 0.66}, "ground_state": {"method": "r²SCAN", "program": "dft", "energy_above_hull_meV_per_atom": 80, "magnetic_order": "none"}, "run_times": {"this_property": ["r²SCAN single point with band energies, 6 runs (12 atoms, 96 k-points): from 8 s (bands at 64 k-points) to 15 s (bands at 320 k-points) on 16 vCPUs (AMD EPYC), summing to 66 s.", "BoltzTraP2, band interpolation and Boltzmann transport (12 atoms, 3 bands, 649 irreducible k-points): 23 s on 4 vCPUs (AMD EPYC).", "Together these used 19 vCPU-minutes."]}}